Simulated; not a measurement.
{"formula": "Sr8Mg2Ag", "space_group": "C2/m", "property": "plasma frequency and Fermi velocity", "method": {"name": "r²SCAN", "program": "The DFT code and BoltzTraP2 26.3.1", "known_error": "In our tests on 28 metals, its plasma frequencies missed the measured ones by 13% in the median and were mostly too high, most of all in the magnets Fe and FeSn, at 1.7 and 2.6 times the measured."}, "notes": ["BoltzTraP2 interpolated the bands from 2684 irreducible k-points. The sums over the Fermi surface are at 300 K, without spin–orbit coupling. The plasma frequency is Drude's, unscreened. All electrons are taken to have one mean free path λ, which isn't calculated. Correlations that make electrons heavier are left out."], "values": {"plasma_frequency_eV": 2.29, "rms_fermi_velocity_1e5_m_per_s": 2.81, "resistivity_times_mean_free_path_1e-16_ohm_m2": 29.1, "lowest_plasma_frequency_eV": 2.26, "highest_plasma_frequency_eV": 2.32, "resistivity_times_mean_free_path_along_best_axis_1e-16_ohm_m2": 28.0, "resistivity_times_mean_free_path_along_worst_axis_1e-16_ohm_m2": 30.6}, "structure": {"cell": {"a": 20.96, "b": 6.056, "c": 7.956, "beta": 107.53}, "sites": [["Sr", "4i", 0.0934, 0, 0.4306], ["Sr", "4i", 0.1507, 0, 0.9612], ["Sr", "4i", 0.2926, 0, 0.7032], ["Sr", "4i", 0.4782, 0, 0.2153], ["Mg", "4i", 0.3166, 0, 0.2765], ["Ag", "2a", 0, 0, 0]], "relaxed_in": "r²SCAN", "starting_structure": "a calculated one from the Alexandria database"}, "ground_state": {"method": "r²SCAN", "program": "dft", "energy_above_hull_meV_per_atom": 61, "magnetic_order": "none"}, "notes_on_the_results": {"notes": ["The plasma frequency is 2.32 eV normal to the bc plane, 2.30 along c and 2.26 along b, with a root mean square of 2.29. On their own k-mesh, these sums have 1.12 states per eV and atom at the Fermi level.", "The resistivity times λ is 28.0 × 10⁻¹⁶ Ω m² at 7° from a, 28.7 along b and 30.6 at 7° from the normal to the ab plane, with a harmonic mean of 29.1."]}, "run_times": {"this_property": ["r²SCAN single point with band energies, 10 runs (11 atoms, 120 k-points): from 14 s (bands at 58 k-points) to 2.0 min (bands at 947 k-points) on 16 vCPUs, summing to 6.2 min.", "BoltzTraP2, band interpolation and Boltzmann transport, 5 runs (11 atoms, 9 bands): from 3 s (58 irreducible k-points) to 53 s (2,684 irreducible k-points) on 4 vCPUs (AMD EPYC), summing to 70 s.", "Together these used 1.7 vCPU-hours."]}}